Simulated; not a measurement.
{"material": "YNi2Si2", "space_group": "I4/mmm (139)", "method": "Plane-wave PAW DFT in our DFT code, on a perfect, fully ordered crystal, which may really be disordered, or stable only at another pressure or temperature. The main method, r²SCAN, relaxed it at 0 K within its space group, and searched its primitive cell for a lower electronic or magnetic state. Its Fermi surface is in r²SCAN, PBEsol, LAK (the meta-GGA of Lebeda, Aschebrock and Kümmel), HSE06 and r²SCAN with spin–orbit coupling, all from that structure and any moments, with no further search. Spin–orbit coupling is left out unless it's named. The interpolated bands were cut into sheets at a row of energies, for a thermal mean at 295 K, and Chambers's formula was summed over the electrons' semiclassical orbits on them, without magnetic breakdown. Except in any section on phonons, the scattering isn't calculated. Every state is assumed to have either the same mean free path λ or the same relaxation time, whose size then cancels from the weak-field Hall coefficient.", "definitions": "The Hall tensor R is that of E = (R B) × J, and is negative for electrons. Its mean is a third of its trace. The Hall density is 1/|eR|, from that mean, and counts the carriers only for a single round pocket. ρλ is the resistivity times an equal path, and its mean is that of the mean conductivity. The Hall mobility is the size of the mean R over the mean resistivity, so in an anisotropic metal it mixes directions. It's left out where the anisotropy is extreme, or puts it above the mobility for every choice of axes. The ballistic conductance is per area of the named plane. x lies along a, y in the plane of a and b, and z at right angles to both.", "tests": "Our tests, as shares of a Hall tensor's largest component (or of 0.5e-10 m³/C, if that is more), for assumed scattering: in the main method, finer meshes and sheets moved about 4,000 metals' tensors at 0 K by a median 0.3%, about one in 100 by over 10%, and the worst by 56%. Our own sum over the triangles stands in for the orbits where the usual sheets failed, where ρλ differs over tenfold between directions, or where the tensors at 0 and 295 K lie very far apart. In PBEsol, VASP with BoltzTraP2 repeated 131 cells of up to 8 atoms within a median 2.5% for equal paths and 5% for equal times, though a tenth were over about 20% off, and the worst 73%. The finer settings moved the mean transverse magnetoresistance at 100 T nm by a median 0.3% of itself and up to 20%, where it's over 0.001%. HSE06's k-mesh is twice as coarse as the others', and neither it nor the phonons' meshes were tested.", "lab_check": "Our Hall coefficients missed their lab check, which was fixed beforehand for equal paths. In 15 nonmagnetic compounds at room temperature, two of them silicides and none an aluminide, the main method's differed from the measured ones by a median 59%, with one sign wrong, and 5 of 14 elements' signs were wrong too. For equal times the compounds' differed by 57%, with no sign wrong. With the phonons' own scattering they differed by 39%, with no sign wrong, in the 14 that gave a value. Most of the measurements are of films or were read off figures, and three doubtful ones were left out. Other studies of three of our worst misses, which we looked for only afterwards, differ from those used by up to tenfold and lie nearer to ours, so these figures may overstate our errors up to twofold.", "series": ["Crystals in I4/mmm with 2 Ni, 2 Si and 1 X in the primitive cell: Hall coefficients", "Crystals in I4/mmm with 2 Ni, 1 Y and 2 X in the primitive cell: Hall coefficients", "Crystals in I4/mmm with 2 Si, 1 Y and 2 X in the primitive cell: Hall coefficients"], "doubts": ["Some of these results are doubtful; see the notes after them."], "with_the_phonons'_scattering": "Its phonons weren't calculated, so its stability is unchecked too.", "Hall_coefficient_at_295_K_for_assumed_scattering_1e-10_m3_C": {"r²SCAN": {"equal_mean_free_paths": {"field along a": 0.48, "field along c": -1.2, "mean": -0.079}, "equal_relaxation_times": {"field along a": 1.41, "field along c": -1.55, "mean": 0.421}}, "PBEsol": {"equal_mean_free_paths": {"field along a": 0.507, "field along c": -1.09, "mean": -0.024}, "equal_relaxation_times": {"field along a": 1.42, "field along c": -1.48, "mean": 0.455}}, "LAK": {"equal_mean_free_paths": {"field along a": 0.339, "field along c": -1.25, "mean": -0.19}, "equal_relaxation_times": {"field along a": 1.4, "field along c": -1.58, "mean": 0.404}}, "HSE06": {"equal_mean_free_paths": {"field along a": 0.46, "field along c": -1.04, "mean": -0.04}, "equal_relaxation_times": {"field along a": 1.38, "field along c": -1.19, "mean": 0.522}}, "r²SCAN with spin–orbit coupling": {"equal_mean_free_paths": {"field along a": 0.458, "field along c": -1.21, "mean": -0.097}, "equal_relaxation_times": {"field along a": 1.45, "field along c": -1.52, "mean": 0.463}}}, "its_mean_for_equal_paths": {"sign": "It's within 0.05e-10 m³/C of zero in at least one method, so its sign is unsure.", "range_across_methods_1e-10_m3_C": 0.166, "as_percent_of_their_mean_size": 190.0, "equal_times_give_the_opposite_sign_in": ["r²SCAN", "LAK", "r²SCAN with spin–orbit coupling"]}, "by_band_in_r²SCAN_for_equal_paths": {"about": "The bands near the Fermi level, upwards in energy, but for those with next to no part. Two that a screw axis sticks together on a face of the zone count as one.", "bands": [{"percent_of_the_conductivity": 22.1, "part_of_the_mean_Hall_coefficient_1e-10_m3_C": 0.821}, {"percent_of_the_conductivity": 55.1, "part_of_the_mean_Hall_coefficient_1e-10_m3_C": -0.237}, {"percent_of_the_conductivity": 22.9, "part_of_the_mean_Hall_coefficient_1e-10_m3_C": -0.662}]}, "magnetoresistance": {"about": "The rise of the resistivity in a field, in % and to no finer than 0.001, for equal paths. It depends only on the field times the path. A mean is over fields and currents along x, y and z. These values have no lab check.", "transverse_mean": {"r²SCAN": {"100 T nm": 0.84, "1000 T nm": 22.0}, "PBEsol": {"100 T nm": 0.84, "1000 T nm": 22.0}, "LAK": {"100 T nm": 0.88, "1000 T nm": 22.0}, "HSE06": {"100 T nm": 0.88, "1000 T nm": 21.0}, "r²SCAN with spin–orbit coupling": {"100 T nm": 0.78, "1000 T nm": 22.0}}, "longitudinal_mean": {"r²SCAN": {"100 T nm": 0.41, "1000 T nm": 9.9}, "PBEsol": {"100 T nm": 0.42, "1000 T nm": 10.0}, "LAK": {"100 T nm": 0.45, "1000 T nm": 11.0}, "HSE06": {"100 T nm": 0.45, "1000 T nm": 11.0}, "r²SCAN with spin–orbit coupling": {"100 T nm": 0.38, "1000 T nm": 9.8}}, "in_r²SCAN_at_100_T_nm": {"field along x": {"current along x": 0.39, "current along y": 0.61, "current along z": 1.3}, "field along y": {"current along x": 0.61, "current along y": 0.39, "current along z": 1.3}, "field along z": {"current along x": 0.63, "current along y": 0.63, "current along z": 0.45}}}, "Fermi_surface": {"r²SCAN": {"rho_lambda_1e-16_ohm_m2": {"along a": 11.7, "along c": 8.42, "mean": 10.3}, "mean_speed_1e5_m_s": 5.44, "ballistic_conductance_1e15_S_m2": {"(001)": 0.787, "(100)": 0.67, "(110)": 0.64, "(101)": 0.714, "(111)": 0.669}}, "PBEsol": {"rho_lambda_1e-16_ohm_m2": {"along a": 11.7, "along c": 8.26, "mean": 10.3}, "mean_speed_1e5_m_s": 5.19, "ballistic_conductance_1e15_S_m2": {"(001)": 0.799, "(100)": 0.673, "(110)": 0.645, "(101)": 0.718, "(111)": 0.674}}, "LAK": {"rho_lambda_1e-16_ohm_m2": {"along a": 11.7, "along c": 8.61, "mean": 10.4}, "mean_speed_1e5_m_s": 5.32, "ballistic_conductance_1e15_S_m2": {"(001)": 0.773, "(100)": 0.671, "(110)": 0.638, "(101)": 0.712, "(111)": 0.666}}, "HSE06": {"rho_lambda_1e-16_ohm_m2": {"along a": 12.0, "along c": 7.87, "mean": 10.2}, "mean_speed_1e5_m_s": 7.13, "ballistic_conductance_1e15_S_m2": {"(001)": 0.83, "(100)": 0.664, "(110)": 0.635, "(101)": 0.715, "(111)": 0.665}}, "r²SCAN with spin–orbit coupling": {"rho_lambda_1e-16_ohm_m2": {"along a": 11.7, "along c": 8.49, "mean": 10.4}, "mean_speed_1e5_m_s": 5.41, "ballistic_conductance_1e15_S_m2": {"(001)": 0.781, "(100)": 0.667, "(110)": 0.639, "(101)": 0.71, "(111)": 0.668}}}, "at_0_K": {"Hall_coefficient_1e-10_m3_C": {"r²SCAN": {"equal_mean_free_paths": {"field along a": -0.114, "field along c": -1.75, "mean": -0.658}, "equal_relaxation_times": {"field along a": 1.34, "field along c": -1.64, "mean": 0.35}}}, "largest_change_of_a_component_with_finer_meshes_and_sheets_in_r²SCAN": {"equal_mean_free_paths": {"1e-10_m3_C": 0.003, "percent_of_the_largest_component": 0.2}, "equal_relaxation_times": {"1e-10_m3_C": 0.001, "percent_of_the_largest_component": 0.0}}}, "copper_calculated_likewise": {"Hall_coefficient_at_295_K_1e-10_m3_C": {"with_the_phonons'_scattering": {"r²SCAN": -0.399, "PBEsol": -0.389, "RPBE": -0.477}, "equal_mean_free_paths": {"r²SCAN": -0.357, "PBEsol": -0.358, "LAK": -0.35, "HSE06": -0.375}, "equal_relaxation_times": {"r²SCAN": -0.452, "PBEsol": -0.453, "LAK": -0.444, "HSE06": -0.472}}, "transverse_magnetoresistance_at_100_T_nm_percent": {"r²SCAN": 0.027, "PBEsol": 0.027, "LAK": 0.027, "HSE06": 0.028}}, "structure_in_r²SCAN": {"conventional_cell": {"lengths_A": [3.9479, 3.9479, 9.4912], "angles_deg": [90.0, 90.0, 90.0]}, "primitive_vectors_A": [[-1.974, 1.974, 4.7456], [1.974, -1.974, 4.7456], [1.974, 1.974, -4.7456]], "fractional_sites": [["Y", 0.0, 0.0, 0.0], ["Si", 0.6282, 0.6282, 0.0], ["Si", 0.3718, 0.3718, 0.0], ["Ni", 0.25, 0.75, 0.5], ["Ni", 0.75, 0.25, 0.5]]}, "notes_on_the_results": {"doubts": ["The mean Hall coefficient's sign depends on the scattering: r²SCAN's for equal paths is the opposite of that for equal times, and so may be wrong.", "In r²SCAN its bands' parts of the mean Hall coefficient for equal paths nearly cancel, so unequal scattering could change even its sign."]}, "run_times": ["r²SCAN relaxation of the crystal, with a search for lower electronic states, in our DFT code (5 atoms): 318 s on 32 vCPUs (AMD EPYC).", "r²SCAN Fermi sheets at 295 K, with their orbits in a magnetic field, in our DFT code (5 atoms): 867 s on 16 vCPUs (AMD EPYC 9755).", "r²SCAN Fermi sheets at 0 K, with their orbits in a magnetic field, in our DFT code, 2 runs (5 atoms): 39 to 46 s each on 16 vCPUs (AMD EPYC 9R45, Intel Xeon).", "PBEsol Fermi sheets at 295 K, with their orbits in a magnetic field, in our DFT code (5 atoms): 149 s on 16 vCPUs (AMD EPYC).", "LAK Fermi sheets at 295 K, with their orbits in a magnetic field, in our DFT code (5 atoms): 135 s on 16 vCPUs (AMD EPYC 9R45).", "HSE06 Fermi sheets at 295 K, with their orbits in a magnetic field, in our DFT code (5 atoms): 206 s on 16 vCPUs (AMD EPYC).", "r²SCAN with spin–orbit coupling Fermi sheets at 295 K, with their orbits in a magnetic field, in our DFT code (5 atoms): 142 s on 16 vCPUs (Intel Xeon)."]}